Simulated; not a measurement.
{"title": "HF breaking the last Si–N back bond of (*N)Si(OH)₃, on β-Si₃N₄(0001) with 6.0 NH₂ and 6.0 NH per nm² (after 2 H₂O)", "sort": "cleavage of the last back bond", "process": "chemical etching, by neutral molecules or atoms in a vacuum, with no ions, light or solvent", "equation": "(*N)Si(OH)₃ + HF(g) → *NH + SiF(OH)₃(g)", "notation": "A star marks an atom that is bound to the rest of the solid, a dot a dangling bond, and (g) one molecule or atom in the gas.", "surface": "β-Si₃N₄(0001) with 6.0 NH₂ and 6.0 NH per nm². On the reacting Si atom, OH took the place of NH₂. The surface had already been through (*N)₂(*NH)Si(OH) + H₂O(g) → (*N)₂Si(OH)₂···*NH₂. Then came (*N)₂Si(OH)₂ + H₂O(g) → (*N)Si(OH)₃ + *NH. Each earlier step gave the lowest such product that a search found, whatever its barrier.", "molecules": ["HF, hydrogen fluoride"], "series": [{"series": "A molecule breaks one of a surface atom's bonds (the proton's relay: none; the surface: β-Si₃N₄(0001) with 6.0 NH₂ and 6.0 NH per nm²; the site: 1; the bond: to *N (a back bond); the atom's end groups: (OH)₃; the atom's bonds to the solid: 1; the earlier steps: 2 × H₂O)", "what_changes": "the etchant", "here": "HF"}, {"series": "A molecule breaks one of a surface atom's bonds (the etchant: HF; the proton's relay: none; the atom's end groups: (OH)₃; the atom's bonds to the solid: 1; the earlier steps: 2 × H₂O; the kind of bond: one to the solid)", "what_changes": "the surface and its site", "here": "β-Si₃N₄(0001) with 6.0 NH₂ and 6.0 NH per nm²; site 1; (*N)Si(OH)₃; bond to *N (a back bond)"}, {"series": "A molecule breaks one of a surface atom's bonds (the etchant: HF; the proton's relay: none; the surface: β-Si₃N₄(0001) with 6.0 NH₂ and 6.0 NH per nm²; the site: 1; the atom's end groups at first: (OH); the kind of bond: one to the solid; the earlier steps' gas: H₂O)", "what_changes": "the number of earlier steps on that atom, and where an atom has unlike bonds the one that breaks", "here": "2, (*N)Si(OH)₃, bond to *N (a back bond)"}], "method": {"slab": "The slab was cut from the bulk crystal, with five atomic planes. Its lowest layers are held at the bulk's places, and their cut bonds are capped with H. Its top was annealed with the learned potential PET-MAD-S 1.6, and r²SCAN+rVV10 then chose among several forms. For this record DFT relaxed all but the 60 held atoms of the slab's 164 (Si₄₅N₆₈H₄₈O₃), in a periodic cell of 13.16 by 13.16 Å at 120° (1.50 nm²) that is 25 Å high.", "dft": "Plane-wave PAW DFT, with a cutoff of 570 eV (around which the plane waves fade out), the Γ point alone, Gaussian smearing of 0.01 eV and a dipole correction. Each gas is one molecule in a box, at the same cutoff. Structures were converged on r²SCAN+rVV10's own forces, to 0.03 eV/Å unless a doubt says otherwise, by our optimiser, in which a learned potential only chooses the next point. Each energy is then a single point with a search for lower electronic states, magnetic ones included. The values in HSE06-D3(BJ), rev-vdW-DF2, RPBE and ωB97M-V are such single points on r²SCAN+rVV10's structures, and not those methods' own minima or saddles. RPBE has no dispersion term, so can put a state that dispersion binds, as it does a large adsorbed molecule, far too high.", "search": "Paths were searched with the potential PET-MAD (PET-MAD-S 1.6, learned from r²SCAN without spin), with D3(BJ) added. From 1 choice of reacting atoms it relaxed 180 poses with the bonds half made, tried to climb from 9 of them to saddles, and drove the bonds from 16 other starts, and found 19 paths, repeats included. 4 of the lowest paths were then tried in DFT. The record gives one that runs downhill from the gas if there is one, and otherwise the lowest, preferring those without side reactions. Each saddle has a negative curvature in DFT, and was followed down on both sides. A lower path, or another reaction altogether, may exist. Any barrier between the gas and the path's start wasn't searched for in DFT. Beside those counts, a second search from 26 new starts, with another learned potential, offered DFT one further path. The path that is given came from it. The lowest product was also sought by a second search, from new starts. Adsorbed forms were then sought again, by 228 relaxations on PET-MAD, this time also keeping those in which a proton passes to a base. Some began on the nearby NH₂ groups, which was only tried for hydrogen halides. DFT relaxed 5 of the new forms.", "clusters": "A value “on a cluster” is the slab's in ωB97M-V, plus the named method's less ωB97M-V's on H11FN2O3Si3, which is cut from each structure around the reacting atoms, with H on its 5 cut bonds. A gas is its own cluster. Those runs are the DFT code's, all-electron and scalar-relativistic, with the functionals in x2c-TZVPPall with added diffuse functions, and with no counterpoise correction. CCSD(T) is on restricted Hartree–Fock orbitals, with a frozen core and frozen natural orbitals, in x2c-TZVPPall, and MP2 adds the step to x2c-QZVPPall with diffuse functions, without extrapolating. Whatever the cluster leaves out, such as most of a molecule's binding by dispersion, stays the hybrid's. As a test of the cut, the change from r²SCAN+rVV10 to ωB97M-V in the barrier differs by 0.03 eV between cluster and slab, or 2% of that value.", "zero_point_terms": "They are harmonic, from the vibrations of 12 atoms at and around the reacting bonds, with all the others held.", "warnings": "The optimiser's points go through the program's interface for dynamics, which can warn of a trajectory's energy whenever the search jumps to an unrelated structure. A real change of electronic state at a given structure shows against its single point, and is then listed as a doubt."}, "known_errors": ["Where 17 saddles from the same search were set against experiments, mostly for small molecules on silicon and metals, r²SCAN+rVV10's energy from the gas was off by 0.38 eV on average (70% of their mean size), and too low in 16. Against seven measured activation energies of eliminations from silanes, halodisilanes and germanes in the gas, r²SCAN+rVV10 with zero-point terms was off by 0.18 eV on average (8%), and missed our mark on the changes between like reactions (0.28 eV off, or about 100% of their mean size). On those molecules ωB97M-V (7%) and CCSD(T) (5%) met our marks. The highest step of one atom's removal didn't predict the measured activation energies of eight whole etches of Si and SiO₂, and missed our mark. Three of those, all by halogens or their atoms, had a stage for which no path to a stable product was found, and the other five were off by 0.8 eV on average (about 80%).", "In a random 44 steps with a whole barrier, a harder search from another seed moved that by a mean 0.04 eV (3%), and lowered no highest saddle by over 0.05 eV, but in two it found only a barrier 0.3 or 0.5 eV (5 or 48%) higher. Of eight with a partial or stray path, it lowered one by 1.05 eV (75% of those barriers' mean). Of 11 with no barrier, it gave a saddle in one. ", "Energies are electronic ones, extrapolated to no smearing, with no zero-point, thermal or entropy terms and no spin–orbit coupling. They hold for this slab and coverage, and the slab's size wasn't varied for this case.", "A lower adsorbed form may still lie nearby. ", "A surface that earlier steps prepared may not be in its lowest form. "], "doubts": ["The crystal's own narrow channels run straight through the slab, to its held back.", "Some of these results are doubtful; see the notes after them."], "reacting_bonds": {"mechanism_searched": "The reacting Si atom gains F, and the N atom from which it parts gains H.", "site_and_mechanism": "directly", "bonds_to_form": ["Si85–F165", "N94–H166"], "bonds_to_break": ["F165–H166", "Si85–N94"]}, "outcome": "Two saddles were found on the path.", "values": [{"quantity": "barrier", "definition": "The energy of saddle 1 less that of the adsorbed complex. It's the path's largest rise from a minimum to a later saddle. The path itself starts 0.83 eV above the latter, and no barrier between those two was calculated.", "eV": {"r²SCAN+rVV10": 1.32, "CCSD(T) on a cluster": 1.27, "HSE06-D3(BJ)": 1.4, "rev-vdW-DF2": 1.33, "RPBE": 1.35, "ωB97M-V": 1.22}, "agreement": "The slab's 4 methods with dispersion span 0.18 eV, or 14% of r²SCAN+rVV10's value.", "zero_point_term_to_add_eV": {"r²SCAN+rVV10": 0.06}}, {"quantity": "saddle's energy from the gas", "definition": "The energy of saddle 1 less that of the reactants apart. It's negative where the saddle lies below the gas's level.", "eV": {"r²SCAN+rVV10": 0.36, "CCSD(T) on a cluster": 0.58, "HSE06-D3(BJ)": 0.56, "rev-vdW-DF2": 0.41, "RPBE": 0.77, "ωB97M-V": 0.46}, "agreement": "The slab's 4 methods with dispersion agree on the sign, and span 0.20 eV, or 56% of r²SCAN+rVV10's value. RPBE, without dispersion, has the same sign as r²SCAN+rVV10.", "zero_point_term_to_add_eV": {"r²SCAN+rVV10": 0.1}}, {"quantity": "reverse barrier", "definition": "The energy of saddle 1 less that of the path's end. It's the largest such rise on the way back from the path's end.", "eV": {"r²SCAN+rVV10": 2.17, "CCSD(T) on a cluster": 2.25, "HSE06-D3(BJ)": 2.26, "rev-vdW-DF2": 2.1, "RPBE": 2.46, "ωB97M-V": 2.13}, "agreement": "The slab's 4 methods with dispersion span 0.16 eV, or 7% of r²SCAN+rVV10's value.", "zero_point_term_to_add_eV": {"r²SCAN+rVV10": -0.01}}, {"quantity": "adsorption energy", "definition": "The energy of the adsorbed complex less that of the reactants apart. It's negative where the gas binds, before it reacts. Only places near the reacting sites were searched.", "eV": {"r²SCAN+rVV10": -0.96, "CCSD(T) on a cluster": -0.69, "HSE06-D3(BJ)": -0.84, "rev-vdW-DF2": -0.92, "RPBE": -0.58, "ωB97M-V": -0.77}, "agreement": "The slab's 4 methods with dispersion agree on the sign, and span 0.19 eV, or 20% of r²SCAN+rVV10's value. RPBE, without dispersion, has the same sign as r²SCAN+rVV10.", "zero_point_term_to_add_eV": {"r²SCAN+rVV10": 0.04}}, {"quantity": "reaction energy", "definition": "The energy of the products apart less that of the reactants apart. It's negative where the step releases energy. The surface after was relaxed from this path's end, and may not be in its lowest form.", "eV": {"r²SCAN+rVV10": -0.55, "CCSD(T) on a cluster": -0.52, "HSE06-D3(BJ)": -0.41, "rev-vdW-DF2": -0.52, "RPBE": -1.33, "ωB97M-V": -0.51}, "agreement": "The slab's 4 methods with dispersion agree on the sign, and span 0.14 eV, or 25% of r²SCAN+rVV10's value. RPBE, without dispersion, has the same sign as r²SCAN+rVV10.", "zero_point_term_to_add_eV": {"r²SCAN+rVV10": 0.05}}, {"quantity": "reaction energy before anything leaves", "definition": "The energy of the path's end less that of the reactants apart.", "eV": {"r²SCAN+rVV10": -1.81, "CCSD(T) on a cluster": -1.67, "HSE06-D3(BJ)": -1.7, "rev-vdW-DF2": -1.69, "RPBE": -1.69, "ωB97M-V": -1.67}, "agreement": "The slab's 4 methods with dispersion agree on the sign, and span 0.14 eV, or 8% of r²SCAN+rVV10's value. RPBE, without dispersion, has the same sign as r²SCAN+rVV10.", "zero_point_term_to_add_eV": {"r²SCAN+rVV10": 0.11}}, {"quantity": "desorption energy of what leaves", "definition": "The energy of the products apart less that of the path's end. It includes the surface's relaxation afterwards, and no barrier to it was searched for.", "eV": {"r²SCAN+rVV10": 1.26, "CCSD(T) on a cluster": 1.15, "HSE06-D3(BJ)": 1.29, "rev-vdW-DF2": 1.18, "RPBE": 0.36, "ωB97M-V": 1.16}, "agreement": "The slab's 4 methods with dispersion agree on the sign, and span 0.13 eV, or 10% of r²SCAN+rVV10's value. RPBE, without dispersion, has the same sign as r²SCAN+rVV10.", "zero_point_term_to_add_eV": {"r²SCAN+rVV10": -0.06}}], "rate_constants": {"about": "log₁₀ of rates in s⁻¹ over one saddle at one site, by harmonic transition-state theory. Each takes its method's energies, and r²SCAN+rVV10's quantum vibrations of the atoms that the zero-point terms cover, with those under 50 cm⁻¹ raised to that. The spread is that of the methods with dispersion. It isn't the whole error, since tunnelling, other paths, anharmonic motion and the other atoms' entropy are left out. None is given where a barrier is too low for the theory, or from a molecule that the method binds by under 3kT. They haven't been checked against measurements, and aren't rates of growth or etching.", "tables": [{"of": "From the gas over saddle 1. It's for a free site and an ideal gas at 1 Torr, and holds while adsorbed molecules mostly desorb again. None is given where they would mostly fill the site.", "rates": [{"celsius": 250, "log10_per_second": {"r²SCAN+rVV10": -1.8, "CCSD(T) on a cluster": -4.0, "HSE06-D3(BJ)": -3.7, "rev-vdW-DF2": -2.3, "RPBE": -5.8, "ωB97M-V": -2.7}, "spread_in_decades": 2.2}, {"celsius": 600, "log10_per_second": {"r²SCAN+rVV10": -0.1, "CCSD(T) on a cluster": -1.4, "HSE06-D3(BJ)": -1.2, "rev-vdW-DF2": -0.4, "RPBE": -2.5, "ωB97M-V": -0.6}, "spread_in_decades": 1.3}]}, {"of": "From the adsorbed complex over saddle 1. The molecule can desorb instead, so this doesn't rank gases by how readily they react.", "rates": [{"celsius": 25, "log10_per_second": {"r²SCAN+rVV10": -10.7, "CCSD(T) on a cluster": -10.0, "HSE06-D3(BJ)": -12.1, "rev-vdW-DF2": -10.9, "RPBE": -11.3, "ωB97M-V": -9.1}, "spread_in_decades": 3.0}, {"celsius": 250, "log10_per_second": {"r²SCAN+rVV10": -0.5, "CCSD(T) on a cluster": -0.1, "HSE06-D3(BJ)": -1.3, "rev-vdW-DF2": -0.6, "RPBE": -0.9, "ωB97M-V": 0.4}, "spread_in_decades": 1.7}, {"celsius": 600, "log10_per_second": {"r²SCAN+rVV10": 4.9, "CCSD(T) on a cluster": 5.1, "HSE06-D3(BJ)": 4.4, "rev-vdW-DF2": 4.8, "RPBE": 4.7, "ωB97M-V": 5.4}, "spread_in_decades": 1.0}]}, {"of": "Backwards from the path's end over saddle 1. The molecule can desorb instead, so this doesn't rank gases by how readily they react.", "rates": [{"celsius": 25, "log10_per_second": {"r²SCAN+rVV10": -24.7, "CCSD(T) on a cluster": -26.2, "HSE06-D3(BJ)": -26.3, "rev-vdW-DF2": -23.6, "RPBE": -29.6, "ωB97M-V": -24.0}, "spread_in_decades": 2.7}, {"celsius": 250, "log10_per_second": {"r²SCAN+rVV10": -9.0, "CCSD(T) on a cluster": -9.8, "HSE06-D3(BJ)": -9.9, "rev-vdW-DF2": -8.4, "RPBE": -11.8, "ωB97M-V": -8.6}, "spread_in_decades": 1.5}, {"celsius": 600, "log10_per_second": {"r²SCAN+rVV10": -0.6, "CCSD(T) on a cluster": -1.1, "HSE06-D3(BJ)": -1.1, "rev-vdW-DF2": -0.2, "RPBE": -2.3, "ωB97M-V": -0.3}, "spread_in_decades": 0.9}]}]}, "notes": ["A separate search over sites and conformers found no product of this equation alone that lies more than 0.05 eV below this path's."], "states": {"about": "All of these are r²SCAN+rVV10's, unless a key names another method. An atom's number is its place in the cell, and a bonded neighbour is any atom within about 1.3 times the sum of the covalent radii, which at a saddle can be a mere contact. Energies count from the surface before the step, with any arriving gas far away. An imaginary wavenumber is from DFT's curvature along a direction that the optimiser's model gave, so its size is a lower limit. Stiff vibrations are the harmonic ones above 1300 cm⁻¹, of the atoms around the reacting bonds alone. A slab's gap and edges are those of the whole thin slab at its k-points, surface states and underside included, so they aren't the material's own. Where a molecule has no bound empty level, its LUMO is a state of its box. The dipole is the whole cell's, and is positive where its positive end is on top.", "in_order": [{"state": "the surface before the step", "is": "a minimum", "lengths_Å": {"Si85–N94": 1.73}, "stiff_vibrations_per_cm": [3187, 3509, 3859], "bonded_neighbours_Å": {"Si85": "O162 1.63, O159 1.63, O157 1.66, N94 1.73", "N94": "Si85 1.73, Si91 1.75, Si88 1.77"}, "bader_charges_e": {"Si85": 3.29, "N94": -2.39}, "gap_eV": {"r²SCAN+rVV10": 3.99, "HSE06-D3(BJ)": 4.5}, "band_edges_from_the_vacuum_eV": {"r²SCAN+rVV10": {"highest_filled": -4.64, "lowest_empty": -0.65}, "HSE06-D3(BJ)": {"highest_filled": -5.23, "lowest_empty": -0.73}}, "dipole_e_Å": 0.45}, {"state": "the arriving gas", "is": "a molecule of HF", "lengths_Å": {"F165–H166": 0.92}, "stiff_vibrations_per_cm": [4095], "bonded_neighbours_Å": {"F165": "H166 0.92", "H166": "F165 0.92"}, "bader_charges_e": {"F165": -0.72, "H166": 0.72}, "homo_lumo_gap_eV": {"r²SCAN+rVV10": 9.73, "HSE06-D3(BJ)": 10.74}}, {"state": "the adsorbed complex", "is": "a minimum off the path, the lowest that was found with the gas whole, which may lie at another site", "energy_eV": -0.96, "lengths_Å": {"F165–H166": 1.16, "H166–N148": 1.26, "H166–Si91": 2.37}, "stiff_vibrations_per_cm": [1402, 1464, 3343, 3436, 3651], "bonded_neighbours_Å": {"Si91": "N104 1.72, N94 1.74, N76 1.75, N148 1.78", "N148": "H151 1.02, H154 1.02, H166 1.26, Si91 1.78", "F165": "H166 1.16", "H166": "F165 1.16, N148 1.26"}, "bader_charges_e": {"Si91": 3.2, "N148": -1.54, "F165": -0.8, "H166": 0.62, "sum over the atoms from the gas": -0.18}, "gap_eV": {"r²SCAN+rVV10": 4.29, "HSE06-D3(BJ)": 4.87}, "dipole_e_Å": -0.14, "other_bonds_since_the_reactants": "N148–H166 formed"}, {"state": "the path's start", "is": "a minimum", "energy_eV": -0.13, "lengths_Å": {"Si85–F165": 3.13, "N94–H166": 1.65, "F165–H166": 0.99, "Si85–N94": 1.8}}, {"state": "saddle 1", "is": "a saddle", "energy_eV": 0.36, "lengths_Å": {"Si85–F165": 2.4, "N94–H166": 1.05, "F165–H166": 1.79, "Si85–N94": 1.87}, "angles_deg": {"H166–F165–Si85": 59, "N94–Si85–F165": 74, "F165–H166–N94": 132, "Si85–N94–H166": 89}, "imaginary_wavenumber_per_cm": 121, "stiff_vibrations_per_cm": [1374, 3007, 3491, 3551, 3773], "bonded_neighbours_Å": {"Si85": "O162 1.62, O159 1.63, O157 1.63, N94 1.87", "N94": "H166 1.05, Si85 1.87, Si88 1.88, Si91 1.89", "F165": "none", "H166": "N94 1.05"}, "bader_charges_e": {"Si85": 3.28, "N94": -2.06, "F165": -0.84, "H166": 0.45}, "gap_eV": {"r²SCAN+rVV10": 4.31, "HSE06-D3(BJ)": 4.87}, "dipole_e_Å": -0.09}, {"state": "intermediate 1", "is": "a minimum", "energy_eV": -0.06, "lengths_Å": {"Si85–F165": 1.74, "N94–H166": 1.03, "F165–H166": 2.03, "Si85–N94": 1.93}}, {"state": "saddle 2", "is": "a saddle", "energy_eV": 0.26, "lengths_Å": {"Si85–F165": 1.65, "N94–H166": 1.03, "F165–H166": 2.13, "Si85–N94": 2.44}, "angles_deg": {"H166–F165–Si85": 83, "N94–Si85–F165": 76, "F165–H166–N94": 106, "Si85–N94–H166": 83}, "imaginary_wavenumber_per_cm": 144, "stiff_vibrations_per_cm": [3370, 3512, 3855, 3864], "bonded_neighbours_Å": {"Si85": "O162 1.63, O157 1.65, O159 1.66, F165 1.65", "N94": "H166 1.03, Si88 1.81, Si91 1.82", "F165": "Si85 1.65", "H166": "N94 1.03"}, "bader_charges_e": {"Si85": 3.29, "N94": -1.91, "F165": -0.89, "H166": 0.37}, "gap_eV": {"r²SCAN+rVV10": 3.76, "HSE06-D3(BJ)": 4.27}, "dipole_e_Å": 0.66}, {"state": "the path's end", "is": "a minimum", "energy_eV": -1.81, "lengths_Å": {"Si85–F165": 1.6, "N94–H166": 1.01, "F165–H166": 2.9, "Si85–N94": 4.18}, "stiff_vibrations_per_cm": [2912, 2982, 3529, 3882], "bonded_neighbours_Å": {"Si85": "F165 1.60, O159 1.61, O162 1.62, O157 1.63", "N94": "H166 1.01, Si91 1.71, Si88 1.72", "F165": "Si85 1.60", "H166": "N94 1.01"}, "bader_charges_e": {"Si85": 3.34, "N94": -2.01, "F165": -0.88, "H166": 0.41}, "gap_eV": {"r²SCAN+rVV10": 3.95, "HSE06-D3(BJ)": 4.48}, "dipole_e_Å": 0.4}, {"state": "the surface after the step", "is": "a minimum", "lengths_Å": {"N94–H166": 1.01}, "stiff_vibrations_per_cm": [3620], "bonded_neighbours_Å": {"N94": "H166 1.01, Si91 1.71, Si88 1.72", "H166": "N94 1.01"}, "bader_charges_e": {"N94": -1.99, "H166": 0.37}, "gap_eV": {"r²SCAN+rVV10": 3.75, "HSE06-D3(BJ)": 4.24}, "band_edges_from_the_vacuum_eV": {"r²SCAN+rVV10": {"highest_filled": -4.28, "lowest_empty": -0.53}, "HSE06-D3(BJ)": {"highest_filled": -4.87, "lowest_empty": -0.63}}, "dipole_e_Å": 0.75}, {"state": "the leaving gas", "is": "a molecule of SiH₃O₃F", "lengths_Å": {"Si85–F165": 1.58}, "stiff_vibrations_per_cm": [3887, 3890, 3898], "bonded_neighbours_Å": {"Si85": "F165 1.58, O157 1.62, O162 1.62, O159 1.63", "F165": "Si85 1.58"}, "bader_charges_e": {"Si85": 3.35, "F165": -0.87}, "homo_lumo_gap_eV": {"r²SCAN+rVV10": 7.49, "HSE06-D3(BJ)": 8.22}}]}, "structures": {"about": "Positions in Å of the reacting groups and the atoms that hold them, with the vacuum along +z. The minima and saddles are r²SCAN+rVV10's. The slab is periodic in its plane, so two bonded atoms may be printed a cell apart.", "the path's start": "Si85 2.00 2.78 15.05; Si88 4.03 4.03 13.16; Si91 1.16 5.19 13.12; N94 2.35 4.04 13.81; O157 3.11 2.92 16.24; H158 3.18 3.77 16.67; O159 0.49 2.97 15.62; H161 0.09 3.83 15.30; O162 2.32 1.26 14.60; H164 1.87 0.61 14.03; F165 2.66 5.75 15.81; H166 2.58 5.11 15.05", "saddle 1": "Si85 2.06 2.69 15.14; Si88 4.06 4.06 13.12; Si91 1.08 5.22 13.11; N94 2.34 4.03 13.86; O157 3.31 2.78 16.19; H158 3.10 3.58 16.72; O159 0.54 2.57 15.72; H161 0.31 3.37 16.21; O162 2.39 1.29 14.42; H164 1.89 0.53 14.06; F165 1.88 4.78 16.32; H166 2.50 4.71 14.64", "saddle 2": "Si85 2.00 2.38 15.55; Si88 4.02 4.03 13.11; Si91 1.12 5.20 13.10; N94 2.34 4.03 13.78; O157 3.51 2.32 16.21; H158 3.60 2.87 17.00; O159 0.78 1.51 16.25; H161 0.34 1.96 16.97; O162 2.22 1.39 14.26; H164 1.88 0.48 14.21; F165 1.54 3.80 16.25; H166 2.54 4.66 14.57", "the path's end": "Si85 1.12 0.99 16.10; Si88 3.95 4.04 13.07; Si91 1.15 5.19 13.06; N94 2.26 3.92 13.33; O157 2.12 0.39 17.23; H158 1.71 0.08 18.03; O159 -0.25 0.16 16.13; H161 -1.02 0.42 15.53; O162 1.90 1.07 14.68; H164 1.90 0.26 14.09; F165 0.84 2.53 16.43; H166 1.96 3.08 13.82"}, "notes_on_the_results": {"doubts": ["The path's start lies 0.83 eV above the adsorbed complex. No path up to it was converged, so a higher saddle may lie there.", "Another proposed path, which might be lower, came to nothing in DFT. It reacted in another way first."]}, "run_times": ["relaxations with the learned potential PET-MAD and D3(BJ), 2 runs (158 to 164 atoms): 83 to 683 s each on 8 vCPUs (Intel Xeon).", "r²SCAN+rVV10 relaxation, with the learned potential PET-MAD choosing the steps, 25 runs (158 to 166 atoms): 34 to 256 s each on 16 vCPUs (AMD EPYC, AMD EPYC 9755, Intel Xeon).", "r²SCAN+rVV10 single point, with a search for lower electronic states, 30 runs (158 to 166 atoms): 57 to 194 s each on 16 vCPUs (AMD EPYC, Intel Xeon, Intel Xeon 6975P-C).", "search for the lowest product with the learned potential PET-MAD and D3(BJ), 4 runs (161 to 166 atoms): 407 to 1,119 s each on 16 vCPUs (AMD EPYC, Intel Xeon).", "r²SCAN+rVV10 relaxation of a molecule in the DFT code, with the learned potential PET-MAD choosing the steps, 4 runs (2 to 8 atoms): 9 to 58 s each on 8 vCPUs (AMD EPYC).", "r²SCAN+rVV10 single point of a molecule in the DFT code, with a search for lower electronic states, 4 runs (2 to 8 atoms): 13 to 35 s each on 8 vCPUs (AMD EPYC).", "search for the step's paths with the learned potential PET-MAD and D3(BJ) (166 atoms): 8,490 s on 16 vCPUs (AMD EPYC).", "starts for a second search with the learned potential PET-MAD and D3(BJ) (166 atoms): 689 s on 8 vCPUs (AMD EPYC).", "searches for saddles and their ends with a learned potential, and not DFT (166 atoms): 98 s on one shared H100.", "single points on a second search's paths with the learned potential PET-MAD and D3(BJ) (166 atoms): 196 s on 4 vCPUs (Intel Xeon).", "r²SCAN+rVV10 search for saddles and their ends in the DFT code, with the learned potential PET-MAD choosing the steps (166 atoms): 5,604 s on 16 vCPUs (Intel Xeon).", "first guesses at the step's saddles with the learned potential PET-MAD and D3(BJ) (166 atoms): 814 s on 16 vCPUs (AMD EPYC).", "relaxations with a learned potential, and not DFT (158 atoms): 21 s on one shared H100.", "checks of the proposed structures with the learned potential PET-MAD and D3(BJ) (166 atoms): 91 s on 8 vCPUs (AMD EPYC).", "rev-vdW-DF2 single point of a molecule in the DFT code, with a search for lower electronic states, 2 runs (2 to 8 atoms): 9 to 30 s each on 8 vCPUs (AMD EPYC).", "RPBE single point of a molecule in the DFT code, with a search for lower electronic states, 2 runs (2 to 8 atoms): 6 to 16 s each on 8 vCPUs (AMD EPYC).", "HSE06-D3(BJ) single point of a molecule in the DFT code, with a search for lower electronic states, 2 runs (2 to 8 atoms): 12 to 28 s each on 8 vCPUs (AMD EPYC).", "ωB97M-V single point of a molecule in the DFT code, with a search for lower electronic states, 2 runs (2 to 8 atoms): 30 to 108 s each on 8 vCPUs (AMD EPYC, Intel Xeon).", "rev-vdW-DF2 single point, with a search for lower electronic states (164 atoms): 133 s on 16 vCPUs (Intel Xeon).", "RPBE single point, with a search for lower electronic states (164 atoms): 44 s on 16 vCPUs (AMD EPYC).", "HSE06-D3(BJ) single point, with a search for lower electronic states (164 atoms): 18 s on one H100.", "ωB97M-V single point, with a search for lower electronic states (164 atoms): 38 s on one H100.", "rev-vdW-DF2 single points on 5 structures in the DFT code, with a search for lower electronic states (166 atoms): 286 s on 16 vCPUs (Intel Xeon).", "RPBE single points on 5 structures in the DFT code, with a search for lower electronic states (166 atoms): 463 s on 16 vCPUs (Intel Xeon).", "HSE06-D3(BJ) single points on 5 structures in the DFT code, with a search for lower electronic states (166 atoms): 112 s on one H100.", "ωB97M-V single points on 5 structures in the DFT code, with a search for lower electronic states (166 atoms): 140 s on one H100.", "r²SCAN+rVV10 force constants by finite differences in the DFT code, 6 runs (158 to 166 atoms): 555 to 1,260 s each on 16 vCPUs (AMD EPYC, Intel Xeon, Intel Xeon 6975P-C).", "r²SCAN+rVV10 force constants by finite differences in the DFT code, 2 runs (2 to 8 atoms): 25 to 212 s each on 8 vCPUs (AMD EPYC).", "search for adsorbed complexes with the learned potential PET-MAD and D3(BJ), 2 runs (166 atoms): 1,559 to 1,669 s each on 16 vCPUs (AMD EPYC).", "single points of a molecule or a capped cluster in HSE06-D3(BJ), ωB97M-V, r²SCAN+rVV10, in a triple-zeta basis, in the DFT code, 8 runs (2 to 20 atoms): 3 to 21 s each on 8 vCPUs (AMD EPYC).", "CCSD(T) of a molecule or a capped cluster in a triple-zeta basis, with MP2 in a quadruple-zeta one, in the DFT code, 5 runs (18 to 20 atoms): 75 to 334 s each on 16 vCPUs (AMD EPYC, Intel Xeon).", "CCSD(T) of a molecule or a capped cluster in a triple-zeta basis, with MP2 in a quadruple-zeta one, in the DFT code, 3 runs (2 to 12 atoms): 4 to 34 s each on 8 vCPUs (AMD EPYC)."]}